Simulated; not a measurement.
{"formula": "SnCl2", "space_group": "Pnma", "property": "Mössbauer parameters", "of": {"nucleus": "119Sn"}, "method": {"name": "r²SCAN+rVV10", "program": "dft", "known_error": "In our tests its isomer shifts missed 27 measured ones by 0.12 mm/s on average, and its splittings were typically a quarter off, and too large for tin(II)."}, "notes": ["The parameters are for atoms at rest. Velocities are for the γ ray of 23.87 keV. The splitting has the sign of eQVzz, for the excited level's tabulated quadrupole moment Q of −132 mb (Stone, IAEA, INDC(NDS)-0833, 2021).", "The isomer shift is against CaSnO₃ or SnO₂, from the density at the nucleus by a straight line that is fitted to the measured shifts of 27 sites. How well it ranks similar crystals hasn't been tested.", "Spin–orbit coupling is left out, which can move the gradients at and beside Sn. In our tests it moved some heavy elements' by next to nothing, and Bi's in Bi₂Se₃ by over half.", "The remaining notes are on the crystal's structure and ground state.", "The gap of a halide in r²SCAN+rVV10 is typically 25 to 35% too narrow, by our tests."], "structure": {"cell": {"a": 7.827, "b": 4.316, "c": 9.304}, "sites": [["Sn", "4c", 0.2306, 0.25, 0.0708], ["Cl", "4c", 0.0226, 0.25, 0.8479], ["Cl", "4c", 0.1431, 0.25, 0.4222]], "relaxed_in": "r²SCAN+rVV10", "starting_structure": "a calculated one from the Materials Project"}, "values": {"sites": {"Sn": {"isomer_shift_mm_per_s": 4.12, "quadrupole_splitting_mm_per_s": 0.72, "Vzz_1e21_V_per_m2": -8.09, "asymmetry": 0.67, "Vzz_axis": "at 16° to its shortest bond (to Cl)"}}}, "ground_state": {"method": "r²SCAN+rVV10", "program": "dft", "energy_above_hull_meV_per_atom": 0, "magnetic_order": "none"}, "notes_on_the_results": {"notes": ["By Löwdin's projections, Sn's valence shell holds 1.94 s and 1.33 p electrons, of which the p orbital along the axis of Vzz holds 0.49 electrons, and the two across it 0.42 each on average. These counts move charge from anions to cations, so they compare only between sites with like neighbours, and to about 0.03 electron. In our tests an imbalance of under 0.2 electron followed the gradient poorly. In a few test crystals an s electron was worth about +3.6 mm/s of shift, and a p electron −0.4.", "The remaining notes are on the crystal's structure and ground state.", "The crystal's relaxation began in space group P2_1/c with 24 atoms in the primitive cell, and ended within 0.03 Å of the higher symmetry of space group Pnma."]}, "run_times": {"this_property": ["r²SCAN+rVV10 single point with electric field gradients (12 atoms, 126 k-points): 18 s on 4 vCPUs (AMD EPYC).", "r²SCAN+rVV10 single point (12 atoms, 126 k-points): 23 s on 4 vCPUs (AMD EPYC).", "Together these used 2.7 vCPU-minutes."]}}